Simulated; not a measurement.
{"series": "An anion takes a neighbour's proton and leaves (the earlier steps: 3 × HCl)", "what_changes": "the surface and its site", "about": "These values are gathered from the members' own records, and the series may have further members that aren't given here. A pair of members is compared in the methods that have both. The methods disagree on it if two put it in opposite orders, each by more than any stated margin, and it's otherwise too close to tell if one is within that margin. Signs are counted likewise. A percentage is null where the mean size is within the margin. Agreement between methods doesn't show that they're right.", "quantities": [{"quantity": "the barrier from the lowest earlier minimum on the surface to the saddle, in eV", "methods_and_checks": [{"for": ["bare AlN(10-10); NH₂", "bare InAs(110); AsH₂", "bare InP(110); PH₂", "bare β-Si₃N₄(0001); NH₂"], "about": "Plane-wave PAW DFT on slabs in the DFT code, with no zero-point terms. A learned potential proposed the structures, r²SCAN+rVV10 converged them, and any other method is a single point on those. This sort of step hasn't been checked against measurements. Where 17 saddles from the same search were set against experiments, mostly for small molecules on silicon and metals, r²SCAN+rVV10's energy from the gas was off by 0.38 eV on average (70% of their mean size), and too low in 16. RPBE has no dispersion term, so can put a state that dispersion binds, as it does a large adsorbed molecule, far too high. The methods' agreement is therefore also counted without it. The barrier depends on where the earlier steps left their halogens. "}, {"for": ["bare TiN(100); NH₂", "bare ZrN(100); NH₂", "bare cubic TaN(100), distorted; NH₂", "bare tetragonal W₂N(001), of the β-Mo₂N type; NH₂", "bare β-Mo₂N(001); NH₂"], "about": "Plane-wave PAW DFT on slabs in the DFT code, with no zero-point terms. A learned potential proposed the structures, r²SCAN+rVV10 converged them, and any other method is a single point on those. This sort of step hasn't been checked against measurements. Where 17 saddles from the same search were set against experiments, mostly for small molecules on silicon and metals, r²SCAN+rVV10's energy from the gas was off by 0.38 eV on average (70% of their mean size), and too low in 16. In a related check of 14 measured bonds of H, O, Cl and I atoms to metals, r²SCAN+rVV10 overbound by a mean 12% (28% in the four with a halogen), where RPBE erred by 5%. RPBE has no dispersion term, so can put a state that dispersion binds, as it does a large adsorbed molecule, far too high. The methods' agreement is therefore also counted without it. The barrier depends on where the earlier steps left their halogens. "}], "members": [{"member": "bare AlN(10-10); NH₂", "r²SCAN+rVV10": 3.17, "HSE06-D3(BJ)": 3.27, "rev-vdW-DF2": 2.96, "RPBE": 2.93, "ωB97M-V": 3.34}, {"member": "bare InAs(110); AsH₂", "note": "Its own record lists a doubt. It counts from a form of the surface 0.29 eV below the prepared one.", "r²SCAN+rVV10": 0.5, "HSE06-D3(BJ)": 0.52, "rev-vdW-DF2": 0.48, "RPBE": 0.59, "ωB97M-V": 0.83}, {"member": "bare InP(110); PH₂", "note": "Its own record lists a doubt. It counts from a form of the surface 0.29 eV below the prepared one.", "r²SCAN+rVV10": 0.51, "HSE06-D3(BJ)": 0.55, "rev-vdW-DF2": 0.5, "RPBE": 0.59, "ωB97M-V": 0.84}, {"member": "bare TiN(100); NH₂", "note": "Its own record lists a doubt. Its path starts after some of the surface's atoms have changed their bonds, whose barrier wasn't calculated. It counts from a form of the surface 0.49 eV below the prepared one.", "r²SCAN+rVV10": 0.42, "rev-vdW-DF2": 0.33, "RPBE": 0.45}, {"member": "bare ZrN(100); NH₂", "note": "Its own record lists a doubt. Its path starts after some of the surface's atoms have changed their bonds, whose barrier wasn't calculated.", "r²SCAN+rVV10": 0.53, "rev-vdW-DF2": 0.43, "RPBE": 0.4}, {"member": "bare cubic TaN(100), distorted; NH₂", "note": "Its own record lists a doubt. Its path starts after some of the surface's atoms have changed their bonds, whose barrier wasn't calculated. It counts from a form of the surface 0.31 eV below the prepared one.", "r²SCAN+rVV10": 1.03, "rev-vdW-DF2": 1.06, "RPBE": 1.01}, {"member": "bare tetragonal W₂N(001), of the β-Mo₂N type; NH₂", "note": "Its own record lists a doubt.", "r²SCAN+rVV10": 1.98, "rev-vdW-DF2": 1.95, "RPBE": 1.92}, {"member": "bare β-Mo₂N(001); NH₂", "note": "Its own record lists a doubt.", "r²SCAN+rVV10": 1.83, "rev-vdW-DF2": 1.76, "RPBE": 1.62}, {"member": "bare β-Si₃N₄(0001); NH₂", "note": "Its own record lists a doubt.", "r²SCAN+rVV10": 1.06, "HSE06-D3(BJ)": 1.06, "rev-vdW-DF2": 1.08, "RPBE": 1.1, "ωB97M-V": 1.11}], "agreement": {"margin": 0.03, "all methods but RPBE": {"on_each_member's_sign": {"agree": 9, "disagree": 0}, "on_each_pair's_order": {"agree": 32, "disagree": 0, "too_close_to_tell": 4}}, "all methods": {"on_each_member's_sign": {"agree": 9, "disagree": 0}, "on_each_pair's_order": {"agree": 31, "disagree": 1, "too_close_to_tell": 4}}, "rev-vdW-DF2 against r²SCAN+rVV10": {"on_each_member's_sign": {"agree": 9, "disagree": 0}, "on_each_pair's_order": {"agree": 32, "disagree": 0, "too_close_to_tell": 4}, "mean_difference": -0.0533, "mean_absolute_difference_as_percent_of_the_mean_size": 5.3, "mean_absolute_difference_in_changes_between_members_as_percent_of_their_mean_size": 8.2}, "HSE06-D3(BJ) against r²SCAN+rVV10": {"on_each_member's_sign": {"agree": 4, "disagree": 0}, "on_each_pair's_order": {"agree": 5, "disagree": 0, "too_close_to_tell": 1}, "mean_difference": 0.04, "mean_absolute_difference_as_percent_of_the_mean_size": 3.1, "mean_absolute_difference_in_changes_between_members_as_percent_of_their_mean_size": 3.7}, "ωB97M-V against r²SCAN+rVV10": {"on_each_member's_sign": {"agree": 4, "disagree": 0}, "on_each_pair's_order": {"agree": 5, "disagree": 0, "too_close_to_tell": 1}, "mean_difference": 0.22, "mean_absolute_difference_as_percent_of_the_mean_size": 16.8, "mean_absolute_difference_in_changes_between_members_as_percent_of_their_mean_size": 11.7}, "RPBE against r²SCAN+rVV10": {"on_each_member's_sign": {"agree": 9, "disagree": 0}, "on_each_pair's_order": {"agree": 31, "disagree": 1, "too_close_to_tell": 4}, "mean_difference": -0.0467, "mean_absolute_difference_as_percent_of_the_mean_size": 8.2, "mean_absolute_difference_in_changes_between_members_as_percent_of_their_mean_size": 14.1}}}, {"quantity": "the largest rise on the whole way from the reactants to the products, any desorption included, in eV", "methods_and_checks": [{"for": ["bare AlN(10-10); NH₂", "bare InAs(110); AsH₂", "bare InP(110); PH₂", "bare β-Si₃N₄(0001); NH₂"], "about": "Plane-wave PAW DFT on slabs in the DFT code, with no zero-point terms. A learned potential proposed the structures, r²SCAN+rVV10 converged them, and any other method is a single point on those. This sort of step hasn't been checked against measurements. Where 17 saddles from the same search were set against experiments, mostly for small molecules on silicon and metals, r²SCAN+rVV10's energy from the gas was off by 0.38 eV on average (70% of their mean size), and too low in 16. RPBE has no dispersion term, so can put a state that dispersion binds, as it does a large adsorbed molecule, far too high. The methods' agreement is therefore also counted without it."}, {"for": ["bare TiN(100); NH₂", "bare ZrN(100); NH₂", "bare cubic TaN(100), distorted; NH₂", "bare tetragonal W₂N(001), of the β-Mo₂N type; NH₂", "bare β-Mo₂N(001); NH₂"], "about": "Plane-wave PAW DFT on slabs in the DFT code, with no zero-point terms. A learned potential proposed the structures, r²SCAN+rVV10 converged them, and any other method is a single point on those. This sort of step hasn't been checked against measurements. Where 17 saddles from the same search were set against experiments, mostly for small molecules on silicon and metals, r²SCAN+rVV10's energy from the gas was off by 0.38 eV on average (70% of their mean size), and too low in 16. In a related check of 14 measured bonds of H, O, Cl and I atoms to metals, r²SCAN+rVV10 overbound by a mean 12% (28% in the four with a halogen), where RPBE erred by 5%. RPBE has no dispersion term, so can put a state that dispersion binds, as it does a large adsorbed molecule, far too high. The methods' agreement is therefore also counted without it."}], "members": [{"member": "bare AlN(10-10); NH₂", "note": "In r²SCAN+rVV10 its surface after the step lies 0.93 eV above the lowest product found, so a better way to the gas may need up to that much less.", "r²SCAN+rVV10": 4.49, "HSE06-D3(BJ)": 4.61, "rev-vdW-DF2": 4.11, "RPBE": 3.34, "ωB97M-V": 4.48}, {"member": "bare InAs(110); AsH₂", "note": "Its own record lists a doubt. It counts from a form of the surface 0.29 eV below the prepared one. In r²SCAN+rVV10 its surface after the step lies 0.34 eV above the lowest product found, so a better way to the gas may need up to that much less.", "r²SCAN+rVV10": 1.24, "HSE06-D3(BJ)": 1.41, "rev-vdW-DF2": 1.02, "RPBE": 0.59, "ωB97M-V": 1.32}, {"member": "bare InP(110); PH₂", "note": "Its own record lists a doubt. It counts from a form of the surface 0.29 eV below the prepared one. In r²SCAN+rVV10 its surface after the step lies 0.37 eV above the lowest product found, so a better way to the gas may need up to that much less.", "r²SCAN+rVV10": 1.46, "HSE06-D3(BJ)": 1.61, "rev-vdW-DF2": 1.28, "RPBE": 0.84, "ωB97M-V": 1.52}, {"member": "bare TiN(100); NH₂", "note": "Its own record lists a doubt. Its path starts after some of the surface's atoms have changed their bonds, whose barrier wasn't calculated. It counts from a form of the surface 0.49 eV below the prepared one.", "r²SCAN+rVV10": 1.35, "rev-vdW-DF2": 1.24, "RPBE": 0.68}, {"member": "bare ZrN(100); NH₂", "note": "Its own record lists a doubt. Its path starts after some of the surface's atoms have changed their bonds, whose barrier wasn't calculated.", "r²SCAN+rVV10": 1.38, "rev-vdW-DF2": 1.29, "RPBE": 0.78}, {"member": "bare cubic TaN(100), distorted; NH₂", "note": "Its own record lists a doubt. Its path starts after some of the surface's atoms have changed their bonds, whose barrier wasn't calculated. It counts from a form of the surface 0.31 eV below the prepared one. In r²SCAN+rVV10 its surface after the step lies 0.71 eV above the lowest product found, so a better way to the gas may need up to that much less.", "r²SCAN+rVV10": 2.05, "rev-vdW-DF2": 1.87, "RPBE": 1.23}, {"member": "bare tetragonal W₂N(001), of the β-Mo₂N type; NH₂", "note": "Its own record lists a doubt. In r²SCAN+rVV10 its surface after the step lies 0.41 eV above the lowest product found, so a better way to the gas may need up to that much less.", "r²SCAN+rVV10": 2.27, "rev-vdW-DF2": 2.12, "RPBE": 1.92}, {"member": "bare β-Mo₂N(001); NH₂", "note": "Its own record lists a doubt.", "r²SCAN+rVV10": 1.83, "rev-vdW-DF2": 1.76, "RPBE": 1.62}, {"member": "bare β-Si₃N₄(0001); NH₂", "note": "Its own record lists a doubt.", "r²SCAN+rVV10": 2.12, "HSE06-D3(BJ)": 2.22, "rev-vdW-DF2": 1.84, "RPBE": 1.1, "ωB97M-V": 2.13}], "agreement": {"margin": 0.03, "all methods but RPBE": {"on_each_member's_sign": {"agree": 9, "disagree": 0}, "on_each_pair's_order": {"agree": 33, "disagree": 0, "too_close_to_tell": 3}}, "all methods": {"on_each_member's_sign": {"agree": 9, "disagree": 0}, "on_each_pair's_order": {"agree": 31, "disagree": 3, "too_close_to_tell": 2}}, "rev-vdW-DF2 against r²SCAN+rVV10": {"on_each_member's_sign": {"agree": 9, "disagree": 0}, "on_each_pair's_order": {"agree": 33, "disagree": 0, "too_close_to_tell": 3}, "mean_difference": -0.184, "mean_absolute_difference_as_percent_of_the_mean_size": 9.1, "mean_absolute_difference_in_changes_between_members_as_percent_of_their_mean_size": 11.6}, "HSE06-D3(BJ) against r²SCAN+rVV10": {"on_each_member's_sign": {"agree": 4, "disagree": 0}, "on_each_pair's_order": {"agree": 6, "disagree": 0}, "mean_difference": 0.135, "mean_absolute_difference_as_percent_of_the_mean_size": 5.8, "mean_absolute_difference_in_changes_between_members_as_percent_of_their_mean_size": 2.3}, "ωB97M-V against r²SCAN+rVV10": {"on_each_member's_sign": {"agree": 4, "disagree": 0}, "on_each_pair's_order": {"agree": 6, "disagree": 0}, "mean_difference": 0.035, "mean_absolute_difference_as_percent_of_the_mean_size": 1.7, "mean_absolute_difference_in_changes_between_members_as_percent_of_their_mean_size": 3.1}, "RPBE against r²SCAN+rVV10": {"on_each_member's_sign": {"agree": 9, "disagree": 0}, "on_each_pair's_order": {"agree": 32, "disagree": 3, "too_close_to_tell": 1}, "mean_difference": -0.677, "mean_absolute_difference_as_percent_of_the_mean_size": 33.5, "mean_absolute_difference_in_changes_between_members_as_percent_of_their_mean_size": 35.1}}}, {"quantity": "the reaction energy, in eV", "methods_and_checks": [{"for": ["bare AlN(10-10); NH₂", "bare InAs(110); AsH₂", "bare InP(110); PH₂", "bare β-Si₃N₄(0001); NH₂"], "about": "Plane-wave PAW DFT on slabs in the DFT code, with no zero-point terms. A learned potential proposed the structures, r²SCAN+rVV10 converged them, and any other method is a single point on those. This sort of step hasn't been checked against measurements. Where 17 saddles from the same search were set against experiments, mostly for small molecules on silicon and metals, r²SCAN+rVV10's energy from the gas was off by 0.38 eV on average (70% of their mean size), and too low in 16. RPBE has no dispersion term, so can put a state that dispersion binds, as it does a large adsorbed molecule, far too high. The methods' agreement is therefore also counted without it."}, {"for": ["bare TiN(100); NH₂", "bare ZrN(100); NH₂", "bare cubic TaN(100), distorted; NH₂", "bare tetragonal W₂N(001), of the β-Mo₂N type; NH₂", "bare β-Mo₂N(001); NH₂"], "about": "Plane-wave PAW DFT on slabs in the DFT code, with no zero-point terms. A learned potential proposed the structures, r²SCAN+rVV10 converged them, and any other method is a single point on those. This sort of step hasn't been checked against measurements. Where 17 saddles from the same search were set against experiments, mostly for small molecules on silicon and metals, r²SCAN+rVV10's energy from the gas was off by 0.38 eV on average (70% of their mean size), and too low in 16. In a related check of 14 measured bonds of H, O, Cl and I atoms to metals, r²SCAN+rVV10 overbound by a mean 12% (28% in the four with a halogen), where RPBE erred by 5%. RPBE has no dispersion term, so can put a state that dispersion binds, as it does a large adsorbed molecule, far too high. The methods' agreement is therefore also counted without it."}], "members": [{"member": "bare AlN(10-10); NH₂", "note": "It's to the lowest product found. The path's own is +4.49 eV in r²SCAN+rVV10. The lowest product also has Al74–Cl97, Al76–Cl97 and Al85–Cl101 formed, and Al85–Cl97 and Al90–Cl101 parted, which its energy includes.", "r²SCAN+rVV10": 3.56, "HSE06-D3(BJ)": 3.57, "rev-vdW-DF2": 3.32, "RPBE": 2.89, "ωB97M-V": 3.5}, {"member": "bare InAs(110); AsH₂", "note": "Its own record lists a doubt. It counts from a form of the surface 0.29 eV below the prepared one. It's to the lowest product found. The path's own is +1.24 eV in r²SCAN+rVV10. The lowest product also has In40–Cl61, In51–Cl61 and In51–Cl65 formed, and In40–Cl63, In51–Cl63 and In52–Cl65 parted, which its energy includes. ", "r²SCAN+rVV10": 0.9, "HSE06-D3(BJ)": 1.07, "rev-vdW-DF2": 0.75, "RPBE": 0.33, "ωB97M-V": 0.94}, {"member": "bare InP(110); PH₂", "note": "Its own record lists a doubt. It counts from a form of the surface 0.29 eV below the prepared one. It's to the lowest product found. The path's own is +1.46 eV in r²SCAN+rVV10. The lowest product also has In51–Cl65 formed, and In52–Cl65 parted, which its energy includes. ", "r²SCAN+rVV10": 1.09, "HSE06-D3(BJ)": 1.22, "rev-vdW-DF2": 0.96, "RPBE": 0.53, "ωB97M-V": 1.12}, {"member": "bare TiN(100); NH₂", "note": "Its own record lists a doubt. Its path starts after some of the surface's atoms have changed their bonds, whose barrier wasn't calculated. It counts from a form of the surface 0.49 eV below the prepared one.", "r²SCAN+rVV10": 0.27, "rev-vdW-DF2": 0.07, "RPBE": -0.5}, {"member": "bare ZrN(100); NH₂", "note": "Its own record lists a doubt. Its path starts after some of the surface's atoms have changed their bonds, whose barrier wasn't calculated.", "r²SCAN+rVV10": 0.69, "rev-vdW-DF2": 0.49, "RPBE": -0.21}, {"member": "bare cubic TaN(100), distorted; NH₂", "note": "Its own record lists a doubt. Its path starts after some of the surface's atoms have changed their bonds, whose barrier wasn't calculated. It counts from a form of the surface 0.31 eV below the prepared one. It's to the lowest product found. The path's own is +1.70 eV in r²SCAN+rVV10. The lowest product also has Ta38–N81, Ta65–Cl99, Ta69–Cl97, Ta70–Cl97 and Ta71–Cl101 formed, and Ta68–Cl101, Ta71–Cl99 and Ta73–Cl97 parted, which its energy includes.", "r²SCAN+rVV10": 0.99, "rev-vdW-DF2": 0.87, "RPBE": 0.32}, {"member": "bare tetragonal W₂N(001), of the β-Mo₂N type; NH₂", "note": "Its own record lists a doubt. It's to the lowest product found. The path's own is +2.27 eV in r²SCAN+rVV10. The lowest product also has W51–N84, W73–Cl97, W80–Cl101, W89–Cl97 and W93–Cl101 formed, and W73–Cl101, W76–Cl97, W89–Cl101 and W90–Cl97 parted, which its energy includes.", "r²SCAN+rVV10": 1.85, "rev-vdW-DF2": 1.68, "RPBE": 1.12}, {"member": "bare β-Mo₂N(001); NH₂", "note": "Its own record lists a doubt. It's to the lowest product found. The path's own is +1.73 eV in r²SCAN+rVV10. The lowest product also has Mo77–Cl101 formed, and Mo79–Cl101 and Mo96–Cl101 parted, which its energy includes. ", "r²SCAN+rVV10": 1.45, "rev-vdW-DF2": 1.3, "RPBE": 0.67}, {"member": "bare β-Si₃N₄(0001); NH₂", "note": "Its own record lists a doubt.", "r²SCAN+rVV10": 1.74, "HSE06-D3(BJ)": 1.79, "rev-vdW-DF2": 1.55, "RPBE": 0.82, "ωB97M-V": 1.77}], "agreement": {"margin": 0.03, "all methods but RPBE": {"on_each_member's_sign": {"agree": 9, "disagree": 0}, "on_each_pair's_order": {"agree": 36, "disagree": 0}}, "all methods": {"on_each_member's_sign": {"agree": 7, "disagree": 2}, "on_each_pair's_order": {"agree": 35, "disagree": 0, "too_close_to_tell": 1}}, "rev-vdW-DF2 against r²SCAN+rVV10": {"on_each_member's_sign": {"agree": 9, "disagree": 0}, "on_each_pair's_order": {"agree": 36, "disagree": 0}, "mean_difference": -0.172, "mean_absolute_difference_as_percent_of_the_mean_size": 12.4, "mean_absolute_difference_in_changes_between_members_as_percent_of_their_mean_size": 4.4}, "HSE06-D3(BJ) against r²SCAN+rVV10": {"on_each_member's_sign": {"agree": 4, "disagree": 0}, "on_each_pair's_order": {"agree": 6, "disagree": 0}, "mean_difference": 0.09, "mean_absolute_difference_as_percent_of_the_mean_size": 4.9, "mean_absolute_difference_in_changes_between_members_as_percent_of_their_mean_size": 6.5}, "ωB97M-V against r²SCAN+rVV10": {"on_each_member's_sign": {"agree": 4, "disagree": 0}, "on_each_pair's_order": {"agree": 6, "disagree": 0}, "mean_difference": 0.01, "mean_absolute_difference_as_percent_of_the_mean_size": 2.2, "mean_absolute_difference_in_changes_between_members_as_percent_of_their_mean_size": 3.5}, "RPBE against r²SCAN+rVV10": {"on_each_member's_sign": {"agree": 7, "disagree": 2}, "on_each_pair's_order": {"agree": 35, "disagree": 0, "too_close_to_tell": 1}, "mean_difference": -0.73, "mean_absolute_difference_as_percent_of_the_mean_size": 52.4, "mean_absolute_difference_in_changes_between_members_as_percent_of_their_mean_size": 14.6}}}]}